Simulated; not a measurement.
{"material": "amorphous Zr₅₂Hf₂₅La₂₃ oxide", "nominal_atomic_percent": {"Hf": 8.67, "La": 7.97, "O": 65.34, "Zr": 18.02}, "how_its_cells_were_made": "The learned potential PET-MAD-S 1.6 cooled 6 melts of about 100 atoms (starting temperature 4400 to 4500 K) at 96 to 290 K/ps, with its pressure corrected to DFT's, to 45% of their starting temperature, and then to 300 K in a few ps. VASP, in r²SCAN+rVV10 without spin, then relaxed each glass's atoms and volume at 0 K. Springs kept the hot anions from pairing. So fast a quench leaves more disorder than a real glass has, and the composition may really crystallise or unmix.", "cell": "Number 5 of 6. One cell's values scatter about the glass's.", "atoms_in_the_cell": {"Hf": 8, "La": 8, "O": 64, "Zr": 18}, "structure": {"method": "A learned potential's quench, last relaxed in r²SCAN+rVV10 by our DFT code.", "cubic_cell_side_angstrom": 10.979, "positions_angstrom": {"Hf": [[9.09, 9.58, 2.98], [8.9, 3.61, 7.28], [9.44, 6.84, 8.48], [10.97, 6.62, 2.16], [4.7, 10.62, 4.92], [7.11, 9.45, 6.54], [3.16, 5.59, 4.45], [0.52, 0.86, 3.27]], "La": [[9.77, 10.61, 8.05], [8.1, 1.71, 4.33], [8.9, 1.85, 0.19], [4.53, 2.63, 3.33], [2.66, 9.82, 1.75], [3.63, 6.02, 0.61], [1.08, 8.47, 5.23], [3.52, 3.28, 7.28]], "O": [[1.8, 10.41, 3.99], [7.72, 6.66, 9.67], [9.62, 4.65, 8.88], [5.66, 1.66, 1.34], [5.36, 7.49, 10.6], [10.25, 7.9, 3.71], [9.21, 5.9, 1.2], [0.37, 10.29, 6.45], [1.87, 4.4, 8.77], [2.34, 1.24, 2.17], [6.57, 6.22, 1.85], [3.91, 6.78, 2.81], [7.41, 6.33, 4.31], [1.79, 4.65, 5.99], [2.4, 3.89, 3.38], [1.2, 5.16, 0.88], [10.95, 10.4, 1.9], [5.06, 6.35, 5.03], [8.27, 8.94, 4.85], [9.47, 8.37, 1.26], [3.99, 9.81, 8.65], [1.83, 8.23, 7.73], [5.53, 4.74, 7.52], [8.89, 1.9, 8.35], [1.25, 6.13, 3.69], [0.15, 2.79, 2.7], [3.85, 3.82, 1.29], [4.59, 10.47, 0.16], [6.9, 2.21, 9.92], [3.68, 6.52, 8.43], [8.13, 5.52, 6.73], [3.13, 9.77, 5.97], [8.12, 0.23, 6.41], [8.41, 3.1, 2.1], [10.69, 6.66, 6.61], [5.6, 8.78, 5.31], [0.26, 2.8, 10.95], [1.21, 7.95, 1.25], [0.99, 1.94, 5.0], [10.03, 0.06, 10.33], [7.12, 2.88, 6.55], [8.6, 8.14, 7.14], [6.72, 3.77, 3.95], [2.1, 1.25, 7.92], [1.74, 10.21, 10.54], [4.37, 4.03, 5.23], [3.03, 2.08, 10.66], [2.77, 7.0, 5.85], [9.85, 8.55, 9.44], [5.85, 8.08, 7.93], [4.76, 1.73, 8.73], [3.67, 1.36, 5.28], [9.86, 3.3, 5.64], [7.18, 8.69, 2.53], [9.82, 0.16, 4.1], [4.71, 9.54, 2.94], [6.01, 0.67, 3.75], [7.09, 9.48, 0.2], [5.66, 0.03, 6.6], [5.18, 4.71, 10.24], [8.11, 0.21, 2.07], [7.16, 10.35, 8.62], [0.37, 6.49, 9.26], [9.81, 5.27, 3.78]], "Zr": [[1.64, 6.23, 7.63], [5.7, 9.34, 9.73], [1.89, 0.52, 6.06], [5.71, 7.57, 3.52], [1.85, 3.03, 1.36], [0.49, 3.99, 4.43], [6.16, 10.65, 1.75], [5.04, 2.71, 10.7], [10.85, 9.39, 0.04], [3.0, 0.41, 9.53], [6.32, 4.87, 5.62], [9.02, 7.04, 5.29], [7.66, 7.47, 0.65], [6.78, 1.32, 7.98], [5.75, 6.13, 8.91], [8.09, 4.91, 2.67], [3.82, 8.31, 7.25], [0.36, 4.56, 10.02]]}}, "density": {"method": "The volume that VASP's r²SCAN+rVV10 gave after the learned potential's quench.", "known_error": "It was 4% from the measured density (root mean square) in 45 oxide glasses and dense films.", "g_per_cm3": 6.53}, "thermal_conductivity": {"method": "Calculated by the harmonic theory of Allen and Feldman, in r²SCAN+rVV10 without spin, by our plane-wave PAW DFT code. That relaxed the cell's atoms again at its volume, to 0.003 eV/Å, and found its force constants by perturbation theory, at 500 eV and Γ. They were interpolated to 4×4×4 wavevectors, with the long-ranged forces of the Born charges. A mode's diffusivity sums its couplings to the others by the heat flux, and we gave that sum's delta function a Gaussian's standard deviation of 1.1 meV, which is four spacings of the lower half of the modes. The modes have Bose–Einstein statistics, and the structure is frozen at every temperature. Anharmonicity, the long free paths of sound waves, any electrons' heat and a film's interfaces are left out.", "known_error": "It usually reads low, and it failed its check on films. For about 55 bulk oxide glasses at room temperature, it gave a median 0.8 of the measured value, and 0.65 to 1.1 for eight in ten. About a quarter of those were measured as diffusivities, which we multiplied by our own heat capacities. For 19 oxide and nitride films the median was 0.8 too, but that range was 0.5 to 1.6, and it predicted the changes between one laboratory's films no better than assuming none. In–Zn and In–Ga–Zn oxides read 0.45 to 0.75, and no oxide of Hf or Zr could be checked. Other temperatures are nearly unchecked, and the cold values can be much lower still, as Si₃N₄'s was at 100 K.", "at_300_k_w_per_m_k": 0.869, "along_x_y_and_z_at_300_k_w_per_m_k": [0.869, 0.878, 0.861], "by_temperature_w_per_m_k": {"100 K": 0.425, "150 K": 0.599, "200 K": 0.724, "250 K": 0.81, "300 K": 0.869, "400 K": 0.942, "500 K": 0.981, "600 K": 1.0}}, "dielectric_response": {"method": "Perturbation theory in r²SCAN+rVV10 by our DFT code, on a shifted 2×2×2 mesh, with the ions' part from the harmonic modes at Γ. One soft mode can dominate that part in a cell.", "known_error": "These weren't themselves checked against measurements. In 356 oxide cells both constants were a median 2% above those of a method in VASP, whose static constant erred by about 25% against measured oxides. That one was 1.6 to 1.8 times too high for five of nine films with much La or Zr, and only 0.4 to 0.6 of the four highest measured constants, those of Nb₂O₅, SrTa₂O₆, LaLuO₃ and a bismuth borate.", "electronic_dielectric_constant": 4.45, "static_dielectric_constant": 21.8, "mean_born_charges_e": {"Hf": 4.87, "La": 4.3, "O": -2.56, "Zr": 5.04}}, "notes_on_the_results": {"remarks": ["1 of the 6 melts showed Bragg peaks at first, and ended amorphous only when cooled again, faster."]}, "run_times": ["r²SCAN+rVV10 relaxation, perturbation theory with a field and Allen–Feldman sums in our DFT code (98 atoms): 780 s on 16 vCPUs (AMD EPYC)."]}